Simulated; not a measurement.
{"formula": "Zn3MoN4", "space_group": "Pmn2_1", "property": "pair of antisites", "of": {"defect": "Mo and Zn on each other's sites", "charge": 0}, "method": {"name": "r²SCAN supercell, relaxed in a fixed cell", "program": "dft", "known_error": "It wasn't checked against measurement; in our tests larger cells changed it by up to 0.52 eV, and may change it by more where the two atoms aren't neighbours or leave their sites."}, "notes": ["Two nearby atoms of unlike elements, from among Mo and Zn, were exchanged in a supercell of 64 atoms that repeats every 10.1 Å, and all atoms were relaxed in the fixed cell.", "Only the neutral defect was calculated, though in a crystal with a gap a charged one may cost less.", "An element's sites are numbered in the order in which the structure lists them.", "The remaining notes are on the crystal's structure and ground state.", "The gap in r²SCAN is typically 20 to 30% too narrow, by our tests."], "values": {"energy_to_exchange_two_nearby_atoms_eV": 4.08}, "structure": {"cell": {"a": 6.499, "b": 5.622, "c": 5.297}, "sites": [["Zn", "2a", 0, 0.1669, 0], ["Zn", "4b", 0.2486, 0.3323, 0.4989], ["Mo", "2a", 0, 0.8299, 0.5001], ["N", "2a", 0, 0.1429, 0.6163], ["N", "2a", 0, 0.8289, 0.1505], ["N", "4b", 0.2368, 0.6735, 0.6158]], "relaxed_in": "r²SCAN", "starting_structure": "a calculated one from the Materials Project"}, "ground_state": {"method": "r²SCAN", "program": "dft", "energy_above_hull_meV_per_atom": 0, "magnetic_order": "none"}, "notes_on_the_results": {"notes": ["The cheapest pair is Mo–Zn2 (3.25 Å), whose exchange takes 4.08 eV.", "The mean distance to the atoms that were nearest to each site goes from 1.87 to 2.05 Å with Zn on Mo's site (4 N, which end at 1.93 to 2.37 Å) and from 2.03 to 1.88 Å with Mo on Zn2's site (4 N, which end at 1.76 to 1.94 Å). The only distance that shortens by 0.4 Å or more, to under 3.6 Å, is N–N, from 3.34 to 2.92 Å.", "The crystal's gap in r²SCAN is 2.46 eV, and the swap leaves 4.0 electrons in it, about 0.9 eV above the valence band, and 2.0 empty states in it, about 1.7 eV above the valence band, and 2.0 empty states in it, about 2.1 eV above the valence band. Further empty levels lie down to about 0.1 eV under the conduction band, and further filled levels lie up to about 0.3 eV above the valence band.", "A learned potential (PET-OMat) gave DFT its first guesses, and found no other low minimum by pushing the atoms around this pair, leaving aside any in which it goes back. Also relaxed: Mo–Zn1 (3.25 Å), 0.29 eV higher; Mo–Zn2 (3.23 Å), 0.39 eV higher."]}, "run_times": {"this_property": ["The learned potential PET-OMat, relaxations of a supercell with an antisite pair (64 atoms, 3 defect positions): 67 s on 16 vCPUs (AMD EPYC).", "r²SCAN relaxation in a fixed cell, 3 runs (64 atoms, 2×2×2 k-mesh, 5 steps): 40 to 50 s each on 4 vCPUs, summing to 2.3 min.", "r²SCAN relaxation in a fixed cell (64 atoms, 2×2×2 k-mesh, 5 steps): 24 s on 16 vCPUs (AMD EPYC).", "r²SCAN single point, 7 runs: from 9 s (16 atoms, 32 k-points) to 5.4 min (64 atoms, 2×2×2 k-mesh, spin-polarised) on 4 vCPUs, summing to 11 min.", "r²SCAN single point, 2 runs (64 atoms, 2×2×2 k-mesh, spin-polarised): 24 to 30 s each on 16 vCPUs (AMD EPYC).", "Together these used 94 vCPU-minutes.", "Its runs, timed or not, include those on the perfect crystal."]}}